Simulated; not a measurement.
{"subject": "Diffusion of S in place of Mo, with one Mo vacancy, along the (114)[1-10] symmetric tilt boundary of MoSi2 (C11b)", "series": ["Vacancies, alone or with a guest, diffusing along the (114)[1-10] symmetric tilt boundary of MoSi2 (C11b), in which the moving element changes", "Diffusion of S in place of Mo, with one Mo vacancy, along grain boundaries of MoSi2 (C11b), in which the boundary changes"], "method": "Plane-wave PAW r²SCAN, at a cutoff of 450 eV, with no spin–orbit coupling, zero-point energy, tunnelling or entropy. The periodic cell has 144 sites and one defect, 9.1 Å from its images. Its size is fixed, as are the atoms at its second boundary, 12.0 Å away. The perfect crystal's cell has 81 sites, and meshes that are about as dense. The perfect crystal's lowest form was also relaxed in r²SCAN in a cell of 432 sites. That changes its lowest energy by -0.06 eV in r²SCAN, -0.06 eV in PBEsol and -0.07 eV in RPBE, and the segregation energies count from there. The perfect crystal's barriers are still the smaller cell's. A learned potential proposed the defect's forms and the hops between them, some of several atoms at once, within about 4.5 Å of the boundary. An optimiser of ours then relaxed on r²SCAN's forces the forms that might be lowest, and the forms and saddles of the lowest routes, aiming at 0.03 eV/Å, on 4 k-points and with a Gaussian smearing of 0.25 eV. Those runs had no spin. It passed by those of the host's hops that the potential, corrected by the case's DFT results, put about 0.3 eV or more under their route's top. For some lesser hop it found only a path that stays under the route's top, and no saddle. Hops in which atoms pass from site to site in a ring round the cell, or that take an antisite about half its width from the rest of the defect, were left out. Each relaxed hop was traced from end to end, in steps that move no atom by more than about 1 Å, so a short one may have no points but its ends and its top. No frequencies were calculated. Each energy is a single point on 29 k-points, with a search for lower electronic states, extrapolated from a smearing of 0.15 eV. There the program solves a few k-points and interpolates to the rest, and the search's trials take a coarser mesh. The other methods are such single points on r²SCAN's deciding structures, on 29 k-points, scaled to their own volume of MoSi2: PBEsol (300 eV, lengths × 0.9978) and RPBE (300 eV, lengths × 1.0101). Lengths, charges and moments are r²SCAN's. A route is a chain of hops that carries S on without end, at least partly along the named direction, and its migration barrier is its highest point over that defect's lowest form. A guest and its vacancy or extra atom travel together, within about half the cell's width, so routes on which they part are left out. Of the host's atoms only Mo was sent from site to site, so forms and routes with antisites weren't sought, though any that turned up count. They could raise or lower the barrier. Each migration barrier counts from the lowest state in its own cell, so where the boundary binds the mover it can have a higher one than the crystal and still carry more.", "known_errors": "In random cases without a gap, a second search, twice as hard and on another potential, changed the easiest direction's value by 0.03 eV on average (2% of the mean value), and by over 0.1 eV in 4 of 32, and the other direction's by 0.02 eV on average (1% of the mean value), and by over 0.1 eV in 3 of 32. In tests, mostly of metals' grain boundaries, a new search in a cell of about twice the area changed the easiest direction's value by 0.15 eV on average (8% of the mean value), and by over 0.1 eV in 7 of 12, and the other direction's by 0.13 eV on average (6% of the mean value), and by over 0.1 eV in 3 of 11. One ordered boundary or interface at 0 K isn't a real one, which is more disordered and has many routes. In MoSi2 and WSi2 a defect's energy can converge slowly with the cell's size. So a weak binding's sign may differ at a lower coverage. ", "lab_check": "Too few measurements could be compared to pass or fail our migration barriers in conducting compounds. The mean error of r²SCAN was 1.56 eV for 3 loosely measured activation energies of guests in films of TiN (205% of their size, with all of ours too high). Such measurements disagree widely, and a film may have open gaps between its grains.", "clean_boundary": {"method": "r²SCAN", "crystal": "C11b", "disorientation_deg": 81.73, "energy_J_m2": 1.927, "excess_volume_A": 0.18, "work_of_separation_J_m2": 3.55, "roomiest_hole_radius_A": 2.0, "roomiest_hole_radius_in_the_bulk_A": 1.73, "repeat_in_coincidence_cells": 1, "found_by": "A search of 1,201 trials on interatomic potentials, ranked by the learned PET-MAD, varied the grains' slide, the boundary's number of atoms and its repeat, at the crystal's composition. r²SCAN relaxed the lowest candidates, and this is the lowest of those that ended soundly, or the simplest that ties with it."}, "doubts": ["At the boundary a lone Mo vacancy's lowest route passes through antisites in r²SCAN. Those weren't sought systematically beside the guest, so the guest's barrier may be too high, and its values don't compare with that vacancy's.", "Some of these results are doubtful; see the notes after them."], "in_the_perfect_crystal": [{"defect": "S in place of Mo, with one Mo vacancy", "searched": {"PET-MAD": {"starts": 20, "forms": 23, "paths": 184}, "r²SCAN": {"forms": 2, "paths": 1, "further_tops_looked_at": 2}}, "forms": [{"form": "A", "S": {"neighbours_A": {"Si": [2.27, 2.27, 2.27, 2.27]}, "next_atom_beyond_those_A": 2.93, "Voronoi_volume_A3": 15.8, "from_the_nearest_Mo_site_A": 1.17, "Bader_charge_e": -1.57}, "emptiest_Mo_site_before_it_was_emptied": {"neighbours_A": {"Si": [2.6, 2.6, 2.6, 2.6, 2.6, 2.6, 2.6, 2.6, 2.62, 2.62], "Mo": [3.2, 3.2, 3.2, 3.2]}, "next_atom_beyond_those_A": 4.14, "Voronoi_volume_A3": 13.3}, "nearest_atom_to_that_site_now_A": 2.03, "S_to_that_A": 2.03, "over_the_lowest_form_eV": {"r²SCAN": 0.0}}, {"form": "B", "S": {"neighbours_A": {"Si": [2.18, 2.18]}, "next_atom_beyond_those_A": 2.62, "Voronoi_volume_A3": 14.4, "from_the_nearest_Mo_site_A": 0.87, "Bader_charge_e": -1.36}, "emptiest_Mo_site_before_it_was_emptied": {"neighbours_A": {"Si": [2.6, 2.6, 2.6, 2.6, 2.6, 2.6, 2.6, 2.6, 2.62, 2.62], "Mo": [3.2, 3.2, 3.2, 3.2]}, "next_atom_beyond_those_A": 4.14, "Voronoi_volume_A3": 13.3}, "nearest_atom_to_that_site_now_A": 2.33, "S_to_that_A": 4.56, "over_the_lowest_form_eV": {"r²SCAN": 1.19}}], "main_hops": [{"hop": 1, "between_forms": ["B", "A"], "atoms_that_move_A": [["Mo", 3.26], ["S", 1.5]], "S_at_the_top": {"neighbours_A": {"Si": [2.2, 2.23, 2.29, 2.5], "Mo": [2.37]}, "next_atom_beyond_those_A": 3.11, "Voronoi_volume_A3": 15.0, "Bader_charge_e": -1.49}, "top_over_its_two_ends_eV": {"r²SCAN": [4.26, 5.44]}, "top_over_the_lowest_form_eV": {"r²SCAN": 5.44}}], "lowest_route_in_any_direction": {"hops_in_a_repeat": 13, "repeat_A": 3.2, "highest_hop": 1, "migration_barrier_eV": {"r²SCAN": 5.44, "PBEsol": 5.37, "RPBE": 5.03}}}], "structures": {"of": "S in place of Mo, with one Mo vacancy, at the boundary, relaxed in r²SCAN", "cell_A": [[6.792, -5.9819, 0.0], [6.792, 5.9819, 0.0], [0.0, 0.0, 24.0344]], "boundary_at_z_A": 12.02, "symbols": "Si Si Si Si Si Si Si Si Si Si Si Si Si Si Si Si Si Si Mo Mo Mo Mo Mo Mo Si Si Si Si Si Si Si Si Si Si Si Si Si Si Si Si Si Si Si Si Si Si Si Si Si Si Si Si Si Si Si Si Si Si Si Si Si Si Si Si Si Si Si Si Si Si Si Si Si Si Si Si Si Si Si Si Si Si Si Si Si Si Si Si Si Si Si Si Si Si Si Si Si Si Si Si Si Si Mo Mo Mo Mo Mo Mo Mo Mo Mo Mo Mo Mo Mo Mo Mo Mo Mo Mo Mo Mo Mo Mo Mo Mo Mo Mo Mo Mo Mo Mo Mo Mo Mo Mo Mo Mo Mo Mo Mo Mo S", "lowest_form_A": [[0.8, 2.63, 0.24], [2.66, 1.52, 0.98], [2.45, 4.25, 1.65], [2.05, 0.12, 22.04], [-0.24, 3.44, 22.35], [2.27, 4.42, 23.31], [5.33, 2.63, 0.24], [7.18, 1.52, 0.98], [6.98, 4.25, 1.65], [6.58, 0.12, 22.04], [4.29, 3.44, 22.35], [6.79, 4.42, 23.31], [9.86, 2.63, 0.24], [11.71, 1.52, 0.98], [11.51, 4.25, 1.65], [11.11, 0.12, 22.04], [8.82, 3.44, 22.35], [11.32, 4.42, 23.31], [0.06, 5.03, 0.49], [-0.24, 0.86, 22.92], [4.58, 5.03, 0.49], [4.29, 0.86, 22.92], [9.11, 5.03, 0.49], [8.82, 0.86, 22.92], [0.16, 3.33, 2.55], [0.2, 5.91, 3.0], [2.46, 5.05, 4.06], [0.18, 1.62, 4.48], [2.45, 0.75, 5.5], [2.45, 3.33, 5.98], [0.17, 2.45, 6.96], [0.18, 5.04, 7.44], [2.45, 4.16, 8.5], [0.14, 0.78, 8.94], [0.05, 5.79, 10.03], [2.37, 2.48, 10.38], [-0.01, -0.03, 11.51], [0.2, 2.54, 11.58], [-0.32, 4.45, 13.06], [-0.15, 1.75, 13.69], [2.08, 2.67, 14.57], [2.09, 0.11, 15.06], [-0.18, 0.94, 16.07], [2.08, 4.38, 16.51], [-0.18, 5.23, 17.53], [-0.18, 2.66, 18.0], [2.07, 3.5, 19.02], [2.07, 0.92, 19.49], [-0.2, 1.76, 20.49], [2.06, 5.21, 20.93], [4.69, 3.33, 2.56], [4.73, 5.91, 3.0], [6.98, 5.05, 4.05], [4.71, 1.62, 4.49], [6.97, 0.75, 5.5], [6.97, 3.33, 5.98], [4.71, 2.46, 7.0], [4.71, 5.03, 7.48], [6.97, 4.14, 8.47], [4.67, 0.73, 8.94], [4.61, 5.79, 10.09], [7.24, 2.34, 10.34], [4.45, 1.5, 11.3], [5.94, 3.49, 11.88], [4.27, 4.5, 13.13], [4.36, 1.78, 13.67], [6.64, 2.68, 14.52], [6.63, 0.11, 15.05], [4.36, 0.95, 16.07], [6.62, 4.36, 16.51], [4.34, 5.23, 17.52], [4.34, 2.65, 18.0], [6.6, 3.5, 19.02], [6.6, 0.92, 19.48], [4.33, 1.76, 20.49], [6.59, 5.21, 20.93], [9.22, 3.33, 2.55], [9.26, 5.92, 3.0], [11.51, 5.06, 4.05], [9.24, 1.62, 4.48], [11.5, 0.75, 5.5], [11.5, 3.33, 5.97], [9.24, 2.45, 6.95], [9.23, 5.05, 7.44], [11.48, 4.21, 8.46], [9.22, 0.79, 8.95], [9.17, 5.78, 10.04], [11.6, 2.43, 10.35], [9.01, 0.28, 11.44], [9.75, 2.96, 11.64], [8.98, 4.5, 13.15], [8.86, 1.79, 13.58], [11.16, 2.7, 14.51], [11.14, 0.12, 15.04], [8.88, 0.98, 16.06], [11.15, 4.38, 16.5], [8.88, 5.23, 17.53], [8.88, 2.65, 18.0], [11.13, 3.49, 19.02], [11.13, 0.92, 19.48], [8.86, 1.76, 20.49], [11.12, 5.21, 20.93], [0.23, 0.76, 2.06], [2.45, 2.48, 3.52], [0.19, 4.18, 4.98], [-2.08, 5.89, 6.46], [2.42, 1.58, 7.97], [0.14, 3.32, 9.3], [2.19, 0.9, 12.51], [2.05, 5.28, 14.12], [-0.17, 3.51, 15.54], [2.09, 1.81, 17.01], [4.34, 0.08, 18.5], [-0.19, 4.36, 19.98], [2.07, 2.64, 21.43], [4.76, 0.77, 2.06], [6.98, 2.48, 3.52], [4.72, 4.18, 4.99], [2.45, 5.88, 6.51], [6.95, 1.58, 7.98], [4.71, 3.29, 9.41], [9.24, 3.33, 9.29], [6.66, 0.97, 12.54], [6.64, 5.23, 14.0], [4.35, 3.53, 15.51], [6.61, 1.82, 17.02], [8.87, 0.09, 18.49], [4.34, 4.36, 19.98], [6.6, 2.64, 21.43], [9.29, 0.76, 2.07], [11.51, 2.48, 3.51], [9.24, 4.18, 4.98], [6.97, 5.89, 6.49], [11.48, 1.57, 7.99], [11.41, 5.03, 10.94], [11.22, 0.96, 12.54], [11.16, 5.28, 14.13], [8.88, 3.52, 15.54], [11.15, 1.81, 17.0], [13.4, 0.08, 18.48], [8.86, 4.36, 19.98], [11.13, 2.64, 21.43], [2.39, 4.15, 11.96]], "top_of_the_easiest_route_A": [[0.8, 2.63, 0.24], [2.66, 1.52, 0.98], [2.45, 4.25, 1.65], [2.05, 0.12, 22.04], [-0.24, 3.44, 22.35], [2.27, 4.42, 23.31], [5.33, 2.63, 0.24], [7.18, 1.52, 0.98], [6.98, 4.25, 1.65], [6.58, 0.12, 22.04], [4.29, 3.44, 22.35], [6.79, 4.42, 23.31], [9.86, 2.63, 0.24], [11.71, 1.52, 0.98], [11.51, 4.25, 1.65], [11.11, 0.12, 22.04], [8.82, 3.44, 22.35], [11.32, 4.42, 23.31], [0.06, 5.03, 0.49], [-0.24, 0.86, 22.92], [4.58, 5.03, 0.49], [4.29, 0.86, 22.92], [9.11, 5.03, 0.49], [8.82, 0.86, 22.92], [0.16, 3.35, 2.54], [0.21, 5.93, 2.99], [2.45, 5.09, 4.03], [0.19, 1.66, 4.47], [2.45, 0.8, 5.48], [2.45, 3.38, 5.94], [0.18, 2.52, 6.95], [0.18, 5.08, 7.42], [2.42, 4.25, 8.44], [0.16, 0.85, 8.87], [0.23, 5.87, 9.99], [2.39, 2.58, 10.32], [0.02, 2.1, 11.56], [2.73, 3.06, 12.56], [-0.16, 4.42, 12.93], [-0.28, 1.83, 13.77], [2.02, 2.64, 14.7], [2.06, 0.03, 14.91], [-0.17, 0.9, 16.11], [2.1, 4.34, 16.53], [-0.19, 5.2, 17.55], [-0.19, 2.62, 18.02], [2.07, 3.46, 19.04], [2.08, 0.89, 19.51], [-0.2, 1.74, 20.5], [2.06, 5.19, 20.94], [4.69, 3.35, 2.54], [4.74, 5.93, 2.99], [6.98, 5.09, 4.03], [4.71, 1.65, 4.45], [6.98, 0.79, 5.47], [6.98, 3.36, 5.92], [4.7, 2.5, 6.91], [4.69, 5.09, 7.41], [6.94, 4.15, 8.35], [4.84, 0.8, 8.82], [4.47, 6.07, 9.85], [6.86, 2.46, 10.38], [4.62, 1.58, 11.26], [5.31, 4.59, 11.33], [4.52, 4.52, 13.41], [4.46, 1.69, 13.64], [6.65, 2.76, 14.46], [6.64, 0.06, 15.02], [4.36, 0.88, 16.07], [6.63, 4.27, 16.55], [4.35, 5.18, 17.56], [4.35, 2.6, 18.04], [6.6, 3.46, 19.03], [6.6, 0.9, 19.5], [4.33, 1.74, 20.5], [6.59, 5.19, 20.94], [9.22, 3.35, 2.54], [9.26, 5.93, 2.99], [11.51, 5.08, 4.03], [9.24, 1.66, 4.47], [11.5, 0.8, 5.48], [11.5, 3.38, 5.94], [9.23, 2.55, 6.98], [9.24, 5.11, 7.48], [11.49, 4.24, 8.44], [9.15, 0.84, 8.89], [9.62, 6.09, 9.98], [11.54, 2.54, 10.35], [8.99, 1.64, 11.32], [10.56, 3.45, 12.27], [8.74, 4.24, 13.35], [8.9, 1.66, 13.7], [11.15, 2.66, 14.57], [11.09, 0.11, 15.12], [8.85, 0.88, 16.1], [11.14, 4.34, 16.54], [8.88, 5.19, 17.52], [8.87, 2.6, 18.06], [11.13, 3.47, 19.04], [11.13, 0.89, 19.51], [8.86, 1.74, 20.51], [11.12, 5.2, 20.94], [0.24, 0.78, 2.06], [2.45, 2.51, 3.5], [0.19, 4.21, 4.98], [-2.08, 5.93, 6.44], [2.49, 1.66, 7.95], [0.18, 3.32, 9.35], [2.45, 5.11, 10.86], [2.12, 5.16, 14.1], [-0.18, 3.48, 15.57], [2.09, 1.75, 17.01], [4.34, 0.05, 18.51], [-0.19, 4.33, 19.99], [2.07, 2.63, 21.43], [4.76, 0.78, 2.06], [6.98, 2.51, 3.5], [4.73, 4.22, 4.97], [2.44, 5.94, 6.45], [6.98, 1.65, 7.92], [4.71, 3.37, 9.35], [6.75, 0.91, 12.5], [6.84, 5.55, 12.99], [4.36, 3.46, 15.6], [6.62, 1.76, 17.02], [8.87, 0.04, 18.51], [4.34, 4.34, 20.0], [6.6, 2.63, 21.43], [9.3, 0.78, 2.06], [11.51, 2.51, 3.51], [9.24, 4.23, 4.99], [6.97, 5.94, 6.49], [11.45, 1.69, 7.94], [9.14, 3.44, 9.45], [11.65, 5.09, 10.84], [11.14, 1.01, 12.51], [11.17, 5.19, 14.1], [8.92, 3.41, 15.65], [11.14, 1.76, 17.04], [13.4, 0.05, 18.49], [8.86, 4.34, 20.0], [11.13, 2.63, 21.44], [0.98, -0.56, 10.8]]}, "notes_on_the_results": {"doubts": ["For S in place of Mo, with one Mo vacancy, at the boundary: its route along [22-1] passes a form with an atom on another element's site, and such routes weren't sought systematically.", "The migration barrier in the easiest direction may be too high, as a route that might be lower wasn't finished.", "The migration barrier along [1-10] may be too high, as a route that might be lower wasn't finished.", "The migration barrier along [22-1] may be too high, as a route that might be lower wasn't finished.", "In the perfect crystal a lone Mo vacancy's lowest route passes through antisites in r²SCAN. Those weren't sought systematically beside the guest, so the guest's barrier may be too high, and its values don't compare with that vacancy's."]}, "run_times": ["search for forms and paths on the learned potential PET-MAD (143 atoms): 9,941 s on 16 vCPUs (Intel Xeon).", "force constants on the learned potential PET-MAD, from which DFT's optimiser starts, 22 runs (143 atoms): 38 to 458 s each on 8 vCPUs (AMD EPYC, Intel Xeon).", "r²SCAN relaxations of forms, paths and saddles in the DFT code, 25 runs (143 atoms): 13 to 380 s each on one H100.", "search for forms and paths on the learned potential PET-MAD, 22 runs (80 to 143 atoms): 2 to 3,776 s each on 8 vCPUs (AMD EPYC, Intel Xeon).", "r²SCAN single point, with a search for lower electronic states, in the DFT code, 9 runs (143 to 432 atoms): 26 to 69 s each on one H100.", "PBEsol stresses of the perfect crystal, for its lattice, in the DFT code (3 atoms): 20 s on 16 vCPUs (AMD EPYC).", "PBEsol single point, with a search for lower electronic states, in the DFT code, 5 runs (143 to 432 atoms): 18 to 35 s each on one H100.", "RPBE stresses of the perfect crystal, for its lattice, in the DFT code (3 atoms): 19 s on 16 vCPUs (AMD EPYC).", "RPBE single point, with a search for lower electronic states, in the DFT code, 5 runs (143 to 432 atoms): 16 to 32 s each on one H100.", "r²SCAN single point, with a search for lower electronic states, in the DFT code (144 atoms): 28 s on one H200.", "PBEsol single point, with a search for lower electronic states, in the DFT code (144 atoms): 20 s on one H200.", "RPBE single point, with a search for lower electronic states, in the DFT code (144 atoms): 15 s on one H200.", "r²SCAN relaxations of forms, paths and saddles in the DFT code, 3 runs (80 atoms): 163 to 992 s each on 8 vCPUs (AMD EPYC 9755).", "r²SCAN single point, with a search for lower electronic states, in the DFT code, 5 runs (80 to 81 atoms): 231 to 409 s each on 8 vCPUs (AMD EPYC, AMD EPYC 9755).", "PBEsol single point, with a search for lower electronic states, in the DFT code, 4 runs (80 to 81 atoms): 78 to 147 s each on 8 vCPUs (AMD EPYC, AMD EPYC 9755, Intel Xeon).", "RPBE single point, with a search for lower electronic states, in the DFT code, 4 runs (80 to 81 atoms): 99 to 165 s each on 8 vCPUs (AMD EPYC, AMD EPYC 9755, Intel Xeon).", "r²SCAN relaxation (80 atoms): 64 s on 8 vCPUs (AMD EPYC 9755).", "rev-vdW-DF2 stresses of the perfect crystal, for its lattice, in the DFT code (3 atoms): 36 s on 16 vCPUs (Intel Xeon).", "rev-vdW-DF2 single point, with a search for lower electronic states, in the DFT code, 2 runs (80 to 81 atoms): 112 to 161 s each on 8 vCPUs (AMD EPYC, AMD EPYC 9755).", "r²SCAN relaxation (431 atoms): 17 s on one H100.", "rev-vdW-DF2 single point, with a search for lower electronic states, in the DFT code, 2 runs (431 to 432 atoms): 21 to 34 s each on one H100."]}